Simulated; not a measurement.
{"material": "amorphous Si₆₉Ca₂₂Al₉ oxynitride with 62% N", "family": "silicate glasses and oxynitrides", "design": {"base": "Si", "second": "Ca", "second_percent": 22, "third": "Al", "third_percent": 9, "fourth": null, "fourth_percent": 0, "nitrogen": 62}, "nominal_atomic_percent": {"Al": 3.87, "Ca": 9.46, "N": 35.33, "O": 21.65, "Si": 29.68}, "method": "The learned potential PET-MAD-S 1.6 cooled 6 melts of about 102 atoms (starting temperature 3600 to 4000 K) at 79 to 89 K/ps, with its pressure corrected to DFT's, to 45% of their starting temperature, and then to 300 K in a few ps. r²SCAN+rVV10 then relaxed each glass's atoms and volume at 0 K. Springs kept the hot anions from pairing. So fast a quench leaves more disorder than a real glass has, and the composition may really crystallise or unmix. VASP then calculated the cells in r²SCAN+rVV10 at one k-point, without spin. A cell counts as relaxed if no force is over 0.15 eV/Å. A learned potential proposes how the ions follow a strain or a field, and directions in which it slides are pinned. That can leave one cell's modulus a fifth too high. The moduli are Voigt's averages, an upper bound. Neighbours are counted within 1.32 times the cation's usual distance to its three nearest anions, and their means are over the cations. The mean bond length averages each kind of bond's median. The formation energy is from the elements' crystals and molecules, whose runs had their own cutoff and k-meshes, with no correction. The electrons' responses are plain r²SCAN's. The spectrum is of independent electrons on a finer mesh, with the empty bands raised by HSE06's shift. Tauc's line is fitted where α is 30,000 to 200,000 per cm, and no gap is given where it ends well below the cells' lowest transitions. The index is at 633 nm, from ε∞ in a finite field, with that spectrum's dispersion.", "check_against_measurements": {"summary": "Against measurements on dense films and bulk glasses of oxides and oxynitrides, this method's mean error, and its root-mean-square error in a change, were: density 1% low and 5% (45 cases); Young's modulus 18% low and 21% (29 cases); index 1% high and 3% (34 cases); dielectric constant κ 3% low and 37% (76 cases); Tauc gap 13% low and 23% (31 cases, and 1 with no value). Over amorphous materials of all sorts, they were 1% high and 2% for 50 bond lengths, and 1% high and 13% for 53 coordination numbers. No formation energy or thermal conductivity was compared.", "properties": {"density": {"bar": "met", "least_change_taken_as_resolved": "12%"}, "Young's modulus": {"bar": "missed, with an error in a change of 21% (23% among films), against a bar of 11% and 64% for predicting no change", "least_change_taken_as_resolved": "26%"}, "refractive index": {"bar": "missed, with an error in a change of 4.1% among films, against a bar of 3.5% and 19% for predicting no change", "least_change_taken_as_resolved": "7%"}, "dielectric constant κ": {"bar": "missed, with an error in a change of 37% (45% among films), against a bar of 15% and 90% for predicting no change", "least_change_taken_as_resolved": "45%"}, "Tauc gap": {"bar": "missed, with an error in a change of 23%, against a bar of 9% and 39% for predicting no change", "least_change_taken_as_resolved": "26%"}, "mean bond length": {"bar": "missed, with an error in a change of 2.7% among films, against a bar of 2% and 22% for predicting no change", "least_change_taken_as_resolved": "4%"}, "mean coordination number": {"bar": "missed, with an error in a change of 13% (15% among films), against a bar of 10% and 69% for predicting no change", "least_change_taken_as_resolved": "17%"}}}, "density_g_per_cm3": {"mean": 2.914, "standard_error": 0.042, "cells": 6}, "youngs_modulus_gpa": {"mean": 143.147, "standard_error": 6.297, "cells": 6}, "refractive_index": {"mean": 1.869, "standard_error": 0.013, "cells": 4}, "static_dielectric_constant": {"mean": 9.675, "standard_error": 0.506, "cells": 4}, "tauc_gap_ev": {"mean": 4.634, "standard_error": 0.179, "cells": 4}, "mean_coordination": {"mean": 4.487, "standard_error": 0.048, "cells": 6}, "mean_bond_length_angstrom": {"mean": 1.961, "standard_error": 0.011, "cells": 6}, "formation_energy_ev_per_atom": {"mean": -1.884, "standard_error": 0.006, "cells": 6}, "reuss_lower_bound_on_youngs_modulus_gpa": 134.559, "neighbours": {"Al": {"N": {"number": 2.708, "median_distance_angstrom": 1.886}, "O": {"number": 1.292, "median_distance_angstrom": 1.797}}, "Ca": {"N": {"number": 3.517, "median_distance_angstrom": 2.567}, "O": {"number": 2.707, "median_distance_angstrom": 2.408}}, "N": {"Al": {"number": 0.301, "median_distance_angstrom": 1.886}, "Ca": {"number": 0.944, "median_distance_angstrom": 2.567}, "Si": {"number": 2.366, "median_distance_angstrom": 1.727}}, "O": {"Al": {"number": 0.235, "median_distance_angstrom": 1.797}, "Ca": {"number": 1.189, "median_distance_angstrom": 2.408}, "Si": {"number": 1.606, "median_distance_angstrom": 1.658}}, "Si": {"N": {"number": 2.823, "median_distance_angstrom": 1.727}, "O": {"number": 1.171, "median_distance_angstrom": 1.658}}}, "spectrum": {"note": "Near and below the gap it includes the defect states that so fast a quench leaves.", "photon_energy_ev": [3.6, 4.1, 4.6, 5.1, 5.6, 6.1, 6.6, 7.1, 7.6], "epsilon_2": [0.0, 0.004, 0.032, 0.134, 0.397, 0.695, 1.251, 1.818, 2.434]}, "notes_on_the_results": {"remarks": ["HSE06's highest filled and lowest empty levels at Γ, which may be a defect's, lie 4.00, 3.83, 4.05, 4.41 eV apart in the cells. It puts the six levels on each side of the gap 0.96 eV further apart, on average, than r²SCAN does.", "Tauc's line is fitted to the cells' mean r²SCAN spectrum of independent electrons, raised by that much, where α is 30,000 to 200,000 cm⁻¹. α first reaches 10,000 cm⁻¹ at 4.90 eV and 100,000 cm⁻¹ at 6.15 eV.", "The cells' own indices are 1.905, 1.841, 1.862, 1.867, and those cells' mean density is 2.873 g/cm³."]}, "run_times": ["melt and quench on the learned potential PET-MAD-S 1.6 (with VASP's single points, to correct its pressure), 6 runs (100 to 103 atoms): 6,714 to 6,838 s each on 4 vCPUs (AMD EPYC).", "r²SCAN+rVV10 relaxation in VASP, 6 runs (100 to 103 atoms): 197 to 444 s each on 16 vCPUs (AMD EPYC, Intel Xeon).", "r²SCAN response to a field in VASP, 4 runs (100 to 103 atoms): 887 to 1,720 s each on 16 vCPUs (AMD EPYC, Intel Xeon).", "r²SCAN+rVV10 force constants in VASP, 4 runs (100 to 103 atoms): 530 to 609 s each on 16 vCPUs (AMD EPYC, Intel Xeon).", "r²SCAN+rVV10 elastic constants in VASP, 6 runs (100 to 103 atoms): 636 to 1,158 s each on 16 vCPUs (AMD EPYC, Intel Xeon).", "HSE06 levels in VASP, 4 runs (100 to 103 atoms): 143 to 182 s each on 16 vCPUs (AMD EPYC, Intel Xeon).", "r²SCAN optical spectrum in VASP, 4 runs (100 to 103 atoms): 418 to 652 s each on 16 vCPUs (AMD EPYC, Intel Xeon)."]}